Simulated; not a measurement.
{"formula": "BaSb2B2O7", "space_group": "R32", "property": "point defect", "of": {"defect": "K on Ba's site"}, "method": {"name": "r²SCAN supercell at one k-point, searched from several starting structures in PBEsol, corrected for its size, and set against HSE06's band edges", "program": "VASP 6.6.1, with our DFT code for the band edges and the permittivity, and pydefect 0.10.1 for the correction", "known_error": "Twenty-four acceptors' levels were 0.26 eV from measured ones on average, and mostly too deep, and localised holes were up to 0.8 eV too deep; formation energies were 0.5 eV off for Schottky and Frenkel pairs, nearly all in halides, and a like calculation of neutral oxygen vacancies was 0.8 eV off."}, "notes": ["Charges from +1 to −1 were calculated, in a supercell of 72 atoms whose images lie 10.2 Å apart. There, at one mean-value k-point, away from Γ, VASP relaxed nine defect structures with PBEsol, and then, with r²SCAN, the best at each charge that the defect held. A relaxation stops, often at its first step in the second functional, once it is predicted to gain under 4 meV more in the first or 8 meV in the second, and that gain is counted. One that runs out of steps may have up to 50 meV left. The size correction (after Kumagai and Oba) uses a static permittivity of 12.1 to 14.1 by axis.", "The remaining notes are on the crystal's structure and ground state.", "The gap in r²SCAN is typically 20 to 30% too narrow, by our tests."], "caution": "Some of these results are doubtful; see the notes after them.", "values": {"host_band_gap_eV": 3.59, "stable_charges": [0, -1], "further_charges_may_be_stable": true, "transition_levels": [{"charges": "0/-1", "above_valence_band_eV": 0.52, "below_conduction_band_eV": 3.07, "kind": "hole localised at the defect"}], "formation_energy_with_fermi_level_at_valence_band_top_eV": {"0": 2.62, "-1": 3.14}, "formation_energy_with_fermi_level_in_mid_gap_eV": 1.35, "growth_for_these_energies": {"favours_the_defect": "most", "chemical_potentials_from_elements_at_0_K_eV": {"K": -2.27, "Ba": -4.68}, "in_equilibrium_with": ["the phases into which the crystal would decompose, in its place", "solid Sb₂O₃ from the Materials Project", "solid BaB₄O₇ from the Materials Project", "solid BaSbO(BO₃) (structure by analogy)", "solid BaSb₂O₆ from the Materials Project", "solid KBaB₅O₉ from the Materials Project"]}, "unpaired_electrons": {"0": 1, "-1": 0}, "capture_of_a_carrier": {"charge_before": 0, "captures": "electron", "zero_phonon_line_eV": 3.07, "relaxation_energy_eV": 1.16, "mean_phonon_energy_meV": 86, "huang_rhys_factor": null, "classical_barrier_to_nonradiative_capture_eV": 0.78, "emission_peak_if_radiative_eV": 1.91, "emission_width_at_300_K_eV": 0.77}}, "structure": {"cell": {"a": 5.102, "c": 22.035}, "sites": [["Ba", "3a", 0, 0, 0], ["Sb", "6c", 0, 0, 0.209], ["B", "6c", 0, 0, 0.4337], ["O", "3b", 0, 0, 0.5], ["O", "18f", 0.0282, 0.5672, 0.0749]], "relaxed_in": "r²SCAN", "starting_structure": "a calculated one, made by putting other elements into a structure from the Materials Project or the Crystallography Open Database and relaxing it with the learned potential PET-OMat"}, "ground_state": {"method": "r²SCAN", "program": "our DFT code", "energy_above_hull_meV_per_atom": 8, "magnetic_order": "none"}, "notes_on_the_results": {"notes": ["Aligned by the mean electrostatic potential, HSE06's valence-band top lies 0.48 eV below r²SCAN's, and its conduction-band bottom 0.18 eV above r²SCAN's, whose gap is 2.93 eV with the supercell's settings. These values leave out spin–orbit coupling, which hardly changes the ground state's gap. Unless it is said below, a deep level stays put while those edges move, so its depth changes by that edge's shift.", "At the level (0/−1) the hole is localised on a pair of O that were 2.45 Å apart. Its energy is taken from the orbital that it empties, in the distorted cell with that orbital filled, since r²SCAN would spread it out, and moves with the valence-band top from r²SCAN to HSE06. It isn't known whether the defect can turn positive, since no starting structure put a second hole into the first one's distortion.", "At a charge of −1, it has 12 O at 2.84 to 3.33 Å, where Ba had 12 O at 2.82 to 3.27 Å. At a charge of 0 the defect has the localised hole. It is shared by two O, which close from 2.45 to 2.26 Å and hold 57% and 23% of its orbital.", "These energies put the crystal 8 meV per atom above its competing phases of other formulas, which is within the functional's error, so it is taken as level with them, which narrows the chemical potentials' range or fixes them.", "At a charge of 0 the defect can capture an electron from the conduction-band bottom, which frees 3.07 eV. The atoms then move, by 3.6 amu^½ Å in mass-weighted distance, and give 1.16 eV to phonons, so the emission peaks at 1.91 eV. Of that relaxation, 0.32 eV is the correction for the cell's size, mostly for the ions' polarisation beyond it. The motion and its forces are only those within the cell. By the forces that set off that motion, the phonons' mean energy is 86 meV, and so the Huang–Rhys factor is 14. That makes the band 0.74 eV wide at half its height in the cold, and 0.77 eV at 300 K. The two states' parabolas cross 0.78 eV up, which is the classical barrier to capture without light. Any error in HSE06's gap passes into these energies. Stiff modes rule the phonons' mean energy, and far softer ones the atoms' motion, so that Huang–Rhys factor can't be trusted. In our tests in GaN, this method's emission peaks were 0.15 to 0.9 eV too low.", "By this method a hole also traps itself in the perfect crystal, by 0.18 eV, so no more than the rest of its depth binds it to the defect.", "With the Fermi level at the valence-band top, the formation energy is 4.05 eV at a charge of +1. By these runs that charge is never stable, and in a larger cell the defect may not keep it.", "O₂ is taken as no richer than at 1000 K and 1 bar, and all else is at 0 K. With the Fermi level less than 0.44 eV below the conduction-band bottom its energy is below zero, so it would form until it had pushed the Fermi level back.", "Only the nearest neighbours are listed, so longer bonds may be left out. HSE06 often makes so wide a gap too narrow, by a few tenths of an eV or, in the widest, by over 2 eV, so levels may lie further from one edge or both than is given, and one just inside the true gap may be missed. The edges' error also passes into the formation energies of charged states, and of those with a shallow or localised carrier."]}, "run_times": {"this_property": ["Our DFT code, r²SCAN single point (12 atoms, 64 k-points): 6 s on 4 vCPUs (AMD EPYC).", "Our DFT code, HSE06 single point with band energies (12 atoms, 64 k-points, bands at 4 k-points): 79 s on 16 vCPUs (Intel Xeon).", "Our DFT code, r²SCAN single point with band energies (12 atoms, 108 k-points, bands at 4 k-points): 10 s on 4 vCPUs (Intel Xeon).", "Our DFT code, r²SCAN DFPT Γ-point phonons, permittivity and Born charges with their ground state (12 atoms, 64 k-points, further k-points of its own for the field's response): 96 s on 4 vCPUs (Intel Xeon Platinum 8175M).", "Our DFT code, r²SCAN DFPT Γ-point phonons with their ground state (12 atoms, 196 k-points): 26 s on 16 vCPUs (Intel Xeon).", "pydefect, finite-size charge corrections, 18 runs: 2 to 3 s each on 4 vCPUs (AMD EPYC), summing to 46 s.", "Its runs, timed or not, include those on the perfect crystal, and any on an element, but not those behind its hull of competing phases."]}}